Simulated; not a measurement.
{"series": "AlFI2* → AlI2* + F*, on the clean faces of conductors", "what_changes": "the face", "about": "These values are gathered from the members' own records, and the series may have further members that aren't given here. A pair of members is compared in the methods that have both. The methods disagree on it if two put it in opposite orders, each by more than any stated margin, and it's otherwise too close to tell if one is within that margin. Signs are counted likewise. A percentage is null where the mean size is within the margin. Agreement between methods doesn't show that they're right.", "quantities": [{"quantity": "the reaction's energy, in eV"}, {"quantity": "the barrier, as the rise from the reactants to the highest of them, the top and the products, in eV", "methods_and_checks": ["Plane-wave PAW DFT. rev-vdW-DF2 made the structures and vibrations, from starts that learned potentials proposed, and r²SCAN+rVV10, optB88-vdW and RPBE are single points on those structures. optB88-vdW is close kin to rev-vdW-DF2, so their agreement shows little, and RPBE has no dispersion, so it binds large fragments too weakly. A star marks what is adsorbed. Each fragment is alone in its cell on a clean face, where a film that grows is crowded and rough. Energies are electronic, with no zero-point energy unless they say so. Against 15 barriers of small molecules on Ru, Rh, Ir and NiAl, derived from measurements (three are those of functionals that match molecular beams, one of them RPBE), the mean absolute error was 0.41 eV (46% of the mean size) in rev-vdW-DF2, 0.50 (55%) in r²SCAN+rVV10, 0.35 (39%) in optB88-vdW and 0.16 (18%) in RPBE. On average rev-vdW-DF2 put the 7 from the gas 0.56 eV (77%) too low, the 5 splittings on the surface 0.29 eV (31%) too low and the 3 recombinations 0.28 eV (22%) too high. In rev-vdW-DF2, 29 differences between them of over 0.2 eV (0.87 on average) were 58% off, and 86% had the right sign. So rev-vdW-DF2 missed our pass mark (0.2 eV and 25%, with differences under 50% off and 85% right in sign). RPBE met it. Trends between faces are barely tested. No measured case had a halogen, a precursor or a large ligand, or was on Mo or a silicide. In all 26 whole reactions that were checked against tabulated enthalpies (of metal halides, carbonyls and RuO₄), all four methods put the way from the gaseous precursor to the film too far uphill, by a mean 1.6 to 1.9 eV a molecule (47% to 57% of the mean size). Their spread doesn't show this error, and how it's shared among the steps is unknown."], "members": [{"member": "Al₃Ta(110)", "rev-vdW-DF2": 0.66, "r²SCAN+rVV10": 0.78, "optB88-vdW": 0.67, "RPBE": 0.66}, {"member": "Al₃Ti(110)", "rev-vdW-DF2": 0.52, "r²SCAN+rVV10": 0.62, "optB88-vdW": 0.53, "RPBE": 0.46}, {"member": "CoAl(110)", "note": "AlI2* is 0.52 eV higher in rev-vdW-DF2 in the lowest pose found with no bond past the usual limit. The top has a moment, but r²SCAN+rVV10 would make the whole slab a magnet. So that method ran without spin, and its energy includes rev-vdW-DF2's change with spin, of -0.03 eV. ", "rev-vdW-DF2": 1.81, "r²SCAN+rVV10": 2.03, "optB88-vdW": 1.76, "RPBE": 1.88}, {"member": "D0₂₃-ZrAl₃(110)", "rev-vdW-DF2": 0.45, "r²SCAN+rVV10": 0.54, "optB88-vdW": 0.47, "RPBE": 0.39}, {"member": "IrAl(110)", "note": "Further bonds part past its top.", "rev-vdW-DF2": 1.51, "r²SCAN+rVV10": 1.64, "optB88-vdW": 1.41, "RPBE": 1.31}, {"member": "NiAl(100)", "rev-vdW-DF2": 0.45, "r²SCAN+rVV10": 0.49, "optB88-vdW": 0.43, "RPBE": 0.35}, {"member": "NiAl(110)", "note": "AlFI2* is 0.17 eV higher in rev-vdW-DF2 in the lowest pose found with no bond past the usual limit.", "rev-vdW-DF2": 0.84, "r²SCAN+rVV10": 1.08, "optB88-vdW": 0.74, "RPBE": 0.66}, {"member": "Ni₂Al₃(10-11)", "rev-vdW-DF2": 0.55, "r²SCAN+rVV10": 0.61, "optB88-vdW": 0.53, "RPBE": 0.43}, {"member": "RhAl(110)", "note": "On the lowest proposed path DFT couldn't converge this step's saddle, so the barrier is only an estimate, which may be too high or too low. AlFI2* is 0.54 eV higher in rev-vdW-DF2 in the lowest pose found with no bond past the usual limit. AlI2* has a pose 0.26 eV lower in rev-vdW-DF2 that counts as broken, though its Al–I distance is only 3.53 Å, so its energy depends on where a bond is taken to end.", "rev-vdW-DF2": 1.35, "r²SCAN+rVV10": 1.49, "optB88-vdW": 1.18, "RPBE": 1.06}, {"member": "γ-TiAl(110)", "rev-vdW-DF2": 0.52, "r²SCAN+rVV10": 0.64, "optB88-vdW": 0.52, "RPBE": 0.47}]}]}